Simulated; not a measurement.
{"formula": "Ti2NiP2", "space_group": "P6_3/mmc", "property": "orbital make-up of the electronic states", "method": {"name": "r²SCAN, with Löwdin's projections of the states", "program": "our DFT code", "known_error": "In our tests on 61 crystals, our DFT code and VASP agreed within 0.05 eV on a centre and 1 point on a share nine times in ten, but another choice of orbitals often changes a share by 10 to 60% of itself, and typically moves a centre by 0.1 eV, or by 0.3 for an early metal's d and 0.7 for a metal's p."}, "notes": ["Our DFT code projects the states on free atoms' orbitals, made orthogonal by Löwdin's method, and our own script averages over energy, so counts and shares are approximate.", "A shell's centre is the mean energy of the middle 80% of its filled states, over all its element's atoms, and its marks are the means around their 10% and 90% points. Its count includes its share of the bonds, so a formally empty shell has one too.", "Energies are from the Fermi level, and states are counted down to −12 eV, or −17 for Ti 3d and P 3p. A shell may have gaps between its marks, so its centre is a mean and needn't be a level. Weight in a distant band can pull a mark far out, and the centre too.", "Densities of states are of both spins, and are converged to about 5%, except beside narrow peaks and in dips. Those at the Fermi level are averaged over about 0.1 eV, so beside a steep edge they take in its tail.", "The rest of the states lies in shells that aren't named, such as most elements' outer s, or in no orbital, as between the atoms. Most metals' empty p shells aren't projected on, so their neighbours' counts and shares take in part of that weight."], "structure": {"cell": {"a": 3.66, "c": 11.979}, "sites": [["Ti", "4f", "1/3", "2/3", 0.6072], ["Ni", "2b", 0, 0, 0.25], ["P", "2a", 0, 0, 0], ["P", "2c", "1/3", "2/3", 0.25]], "relaxed_in": "r²SCAN", "starting_structure": "a calculated one from the Alexandria database"}, "values": {"filled_shells": {"Ti 3d": {"electrons_per_atom": 3.0, "centre_eV": -2.67, "lower_mark_eV": -6.8, "upper_mark_eV": -0.6}, "Ni 3d": {"electrons_per_atom": 8.8, "centre_eV": -2.88, "lower_mark_eV": -5.2, "upper_mark_eV": -1.2}, "P 3p": {"electrons_per_atom": 3.9, "centre_eV": -4.7, "lower_mark_eV": -6.7, "upper_mark_eV": -2.1}}, "states_at_the_fermi_level_per_eV_per_atom": 0.31, "mean_states_per_eV_per_atom_in_ranges_from_the_fermi_level": {"−1.5 to 0 eV": 0.61, "−0.3 to 0 eV": 0.2, "0 to 0.3 eV": 0.46, "0 to 1.5 eV": 0.93}, "shares_at_the_fermi_level_percent": {"Ti 3d": 82, "Ni 3d": 10, "P 3p": 3, "the rest": 5}, "states_at_the_fermi_level_per_eV_per_atom_of_its_element": {"Ti 3d": 0.63, "Ni 3d": 0.16, "P 3p": 0.021}}, "ground_state": {"method": "r²SCAN", "program": "our DFT code", "energy_above_hull_meV_per_atom": 52, "magnetic_order": "none"}, "notes_on_the_results": {"notes": ["Within 1.5 eV of the Fermi level the density of states, per eV and atom and averaged over about 0.1 eV, is highest (1.80) at the upper end of that range. Within 1.5 eV of the Fermi level it is lowest (0.18) at −0.20 eV."]}, "run_times": {"this_property": ["Our DFT code, r²SCAN single point with density of states (10 atoms, 363 k-points, 2,646-point k-mesh for the density of states): 12 s on 16 vCPUs (AMD EPYC)."]}}